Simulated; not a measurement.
{"step": "Ir(CH2CHCH2)(CO)3* + O* → Ir(CH2CHCH)(CO)3* + OH*", "face": "Ir(211)", "about": "Part of a network of reactions for the thermal atomic layer deposition of Ir on itself. The slab was cut from the crystal at rev-vdW-DF2's lattice (a = 3.859 Å), and is 8.5 Å thick, with its lowest 50% of atoms held. It has (111) terraces three atoms wide, between (100) steps. In rev-vdW-DF2's tests of this slab with Cl, CO and an adatom, a finer k-mesh than the energies' moved an energy of adsorption by up to 0.008 eV (0.4%), a wider cell (where the site was the same) by 0.009 eV (0.5%), and more held layers by 0.02 eV (1.2%), where the percentages are of those energies' mean size.", "method": "Plane-wave PAW DFT in our DFT code. rev-vdW-DF2 made the structures and vibrations, from starts that learned potentials proposed, and r²SCAN+rVV10, optB88-vdW and RPBE are single points on those structures. optB88-vdW is close kin to rev-vdW-DF2, so their agreement shows little, and RPBE has no dispersion, so it binds large fragments too weakly. A star marks what is adsorbed. Each fragment is alone in its cell on a clean face, where a film that grows is crowded and rough. Energies are electronic, with no zero-point energy unless they say so. The slab is Ir120, with its lowest 60 atoms held, in a cell of 1.82 nm² by 25 Å, with a dipole correction. Its k-mesh is 2×2 shifted for structures and 2×2 shifted for energies, which are extrapolated from a Gaussian smearing of 0.2 eV. Each energy had a search for lower electronic states. rev-vdW-DF2's also tested for a magnet, and the other methods have spin only where it found one. Wavenumbers are with the slab held still, so by the reduced mass the stretch of a bond to one of its atoms is too low, by up to about half where that atom is much the lighter. Reactants and products are each at their lowest found, and apart, from runs that aren't among those timed here. For a metal complex that any cycle doses, a whole silane, H2, O2, O3 and N2O, that is only among the forms in which it lands from the gas. Atoms count as bonded within 1.22 times the sum of their covalent radii plus 0.1 Å, and hollows of different stacking aren't told apart.", "search": "The learned potential PET-MAD began 18 scans and 40 guesses with the bonds half made, and refined the lowest, which it also tried at 24 other places. Another learned potential climbed from 32 copies of the lowest tops. A second search began from a low pose of Ir(CH2CHCH2)(CO)3* that DFT had relaxed. DFT tried 8 of the lowest paths, and a lower one may exist. Moves between sites and conformers are taken to be faster than the step. One calculator jumped between all these structures, which is the likely cause of any warning on its trajectory's energy.", "known_errors": ["Against 15 barriers of small molecules on Ru, Rh, Ir and NiAl, derived from measurements (three are those of functionals that match molecular beams, one of them RPBE), the mean absolute error was 0.41 eV (46% of the mean size) in rev-vdW-DF2, 0.50 (55%) in r²SCAN+rVV10, 0.35 (39%) in optB88-vdW and 0.16 (18%) in RPBE. On average rev-vdW-DF2 put the 7 from the gas 0.56 eV (77%) too low, the 5 splittings on the surface 0.29 eV (31%) too low and the 3 recombinations 0.28 eV (22%) too high. In rev-vdW-DF2, 29 differences between them of over 0.2 eV (0.87 on average) were 58% off, and 86% had the right sign. So rev-vdW-DF2 missed our pass mark (0.2 eV and 25%, with differences under 50% off and 85% right in sign). RPBE met it. Trends between faces are barely tested. No measured case had a halogen, a precursor or a large ligand, or was on Mo or a silicide.", "In all 26 whole reactions that were checked against tabulated enthalpies (of metal halides, carbonyls and RuO₄), all four methods put the way from the gaseous precursor to the film too far uphill, by a mean 1.6 to 1.9 eV a molecule (47% to 57% of the mean size). Their spread doesn't show this error, and how it's shared among the steps is unknown.", "A random 162 steps were searched again on PET-MAD alone, about three times as hard and from another seed. In rev-vdW-DF2 its top was over 0.1 eV lower (about 14% of a typical barrier) in 24, and that much higher in 11. Only 10 of the lower ones were converged saddles that lead to the products, and those were at most 0.5 eV lower.", "As a test of the program alone, VASP made r²SCAN+rVV10 single points on the same structures for 1099 steps of smaller fragments without spin. Its barriers differed from our DFT code's by a mean 0.004 eV (0.6% of their mean size), and by at most 0.03."], "outcome": "On the lowest proposed path DFT couldn't converge this step's saddle, so the barrier is only an estimate, which may be too high or too low. The top is no stationary point: DFT relaxed it with its reacting coordinates held where PET-MAD's path was highest, and with springs on any other bond within the adsorbate that was about to part. Its distances from the slab were held too, as a first relaxation slid away from that point or was otherwise unsound. ", "reaction_energy_eV": {"rev-vdW-DF2": -0.13, "r²SCAN+rVV10": -0.17, "optB88-vdW": -0.16, "RPBE": -0.3, "range": "0.17 eV, 89% of their mean size (0.04 eV without RPBE)", "signs": "agree"}, "in_rev-vdW-DF2": {"apart": {"Ir(CH2CHCH2)(CO)3*": "Ir to 4 Ir; C to 2 Ir; C to 1 Ir (×4)", "O*": "O to 2 Ir", "Ir(CH2CHCH)(CO)3*": "Ir to 3 Ir; C to 1 Ir (×5)", "OH*": "O to 2 Ir"}, "at_the_top": {"bonds_to_the_slab_Å": {"Ir1–Ir(s)": [2.65, 2.76, 2.83, 3.01], "C2–Ir(s)": [2.02], "C10–Ir(s)": [1.98], "O11–Ir(s)": [2.3], "C12–Ir(s)": [1.99], "C14–Ir(s)": [2.0], "O16–Ir(s)": [1.83]}, "own_bonds_Å": {"C2–H3": 1.38, "Ir1–C5": 2.34, "C2–C5": 1.45, "Ir1–C7": 2.2, "C5–C7": 1.42, "Ir1–C10": 2.05, "C10–O11": 1.22, "Ir1–C12": 2.18, "C12–O13": 1.18, "Ir1–C14": 2.06, "C14–O15": 1.19, "H3–O16": 1.24}, "bader_charge_e": -1.08, "bader_charges_e": {"Ir1": 0.44, "C2": -0.28, "C5": -0.06, "C7": -0.1, "C10": 0.65, "O11": -1.06, "C12": 0.86, "O13": -1.07, "C14": 0.78, "O15": -1.09, "O16": -0.76}, "work_function_eV": {"clean": 5.53, "with_it": 5.55}, "d_band_centre_of_the_bonded_atoms_when_clean_eV": -2.06, "largest_move_of_a_slab_atom_Å": 0.28, "wavenumbers_cm-1": "1493i 33 74 78 98 111 119 127 151 166 184 195 230 246 301 335 351 364 385 405 423 441 463 479 507 519 574 594 711 773 810 897 925 988 1042 1150 1167 1191 1223 1372 1451 1533 1756 1825 2956 3028 3035 3114", "structure_Å": "Ir1 0.00 0.00 1.10; C2 -1.70 -2.62 2.06; H3 -1.42 -3.96 2.12; H4 -2.57 -2.35 2.67; C5 -0.48 -1.91 2.37; H6 0.46 -2.46 2.21; C7 -0.41 -0.70 3.14; H8 0.48 -0.50 3.73; H9 -1.34 -0.32 3.56; C10 -1.74 1.03 1.43; O11 -2.10 2.05 2.00; C12 0.95 1.93 1.46; O13 1.05 2.51 2.48; C14 1.93 -0.64 1.44; O15 2.60 -0.95 2.38; O16 -1.15 -5.15 1.88; Ir(s) -0.38 0.36 -1.51; Ir(s) 1.48 2.12 -0.45; Ir(s) 2.14 -0.59 -0.55; Ir(s) -2.63 -0.09 0.06; Ir(s) -2.10 -2.72 0.09; Ir(s) -3.17 2.63 0.05; Ir(s) -1.52 -5.47 0.12"}}, "notes": ["Whatever has over nine atoms other than H is in a wider cell than the rest. Each energy is taken against its own cell's clean slab.", "Another path has a saddle in rev-vdW-DF2, at +0.84 eV from this top."], "run_times": ["a search for a fragment's poses with the learned potential PET-MAD (135 atoms): 3,996 s on 16 vCPUs (Intel Xeon).", "a search for a step's saddles with the learned potential PET-MAD, 2 runs (136 atoms): 814 to 4,058 s each on 16 vCPUs (AMD EPYC, Intel Xeon).", "rev-vdW-DF2 search for a saddle and its ends in our DFT code, with the learned potential PET-MAD choosing the steps, 2 runs (136 atoms): 6,200 to 6,512 s each on 16 vCPUs (AMD EPYC).", "rev-vdW-DF2 relaxation of a slab in our DFT code (120 atoms): 117 s on 16 vCPUs (AMD EPYC).", "rev-vdW-DF2 single point on a slab in our DFT code, with a search for lower electronic states, 3 runs (120 to 136 atoms): 74 to 768 s each on 16 vCPUs (AMD EPYC).", "r²SCAN+rVV10 single point on a slab in our DFT code, with a search for lower electronic states, 2 runs (120 to 136 atoms): 294 to 423 s each on 16 vCPUs (AMD EPYC, Intel Xeon).", "optB88-vdW single point on a slab in our DFT code, with a search for lower electronic states, 2 runs (120 to 136 atoms): 101 to 106 s each on 16 vCPUs (AMD EPYC).", "RPBE single point on a slab in our DFT code, with a search for lower electronic states, 2 runs (120 to 136 atoms): 80 to 81 s each on 16 vCPUs (AMD EPYC).", "searches for saddles and their ends with a learned potential, and not DFT (136 atoms): 34 s on one shared H100.", "rev-vdW-DF2 relaxation of a held top in our DFT code, with the learned potential PET-MAD choosing the steps (136 atoms): 544 s on 16 vCPUs (AMD EPYC).", "rev-vdW-DF2 force constants of an adsorbate by finite differences in our DFT code, 3 runs (136 atoms): 1,353 to 1,784 s each on 16 vCPUs (AMD EPYC)."]}